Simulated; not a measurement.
{"formula": "Cs3PbCe3Te8", "space_group": "R-3m", "property": "electric field gradients and quadrupole couplings", "method": {"name": "r²SCAN+rVV10", "program": "dft", "known_error": "In our tests on 74 crystals, none a known magnet or with a U, 83 quadrupole couplings lay typically 10% from the measured ones, but small ones can be far off, and in four salts with nearly degenerate d orbitals Fe's Mössbauer splittings were mostly 1.6 to 3 times too large."}, "notes": ["The gradients are for atoms at rest. Vzz is the tensor's principal value of largest size. A coupling is the size of eQVzz/h, for the isotope's tabulated quadrupole moment Q (Stone, IAEA, INDC(NDS)-0833, 2021). A site's number counts its element's sites in the structure's order.", "Spin–orbit coupling is left out, which can move the gradients at and beside Pb, Ce and Te. In our tests it moved some heavy elements' by next to nothing, and Bi's in Bi₂Se₃ by over half.", "We haven't compared a gradient at Pb with measurement, so the known error doesn't cover it.", "The remaining notes are on the crystal's structure and ground state.", "r²SCAN leaves the 4f electron of trivalent Ce at the Fermi level, which can make an insulator a metal. A partly filled 4f shell has several states in r²SCAN, and a calculation can end in one that is up to 0.1 eV per atom above the lowest.", "r²SCAN+rVV10 can give a metal moments that are too large, or that the real one lacks, and can choose the wrong order."], "caution": "Some of these results are doubtful; see the notes after them.", "structure": {"cell": {"a": 9.16, "c": 26.601}, "sites": [["Cs", "9d", 0.5, 0, 0.5], ["Pb", "3a", 0, 0, 0], ["Ce", "9e", 0.5, 0, 0], ["Te", "6c", 0, 0, 0.2687], ["Te", "18h", 0.1587, 0.8413, 0.602]], "relaxed_in": "r²SCAN+rVV10", "starting_structure": "a calculated one from the Alexandria database"}, "values": {"sites": {"Cs": {"Vzz_1e21_V_per_m2": -7.96, "asymmetry": 0.75, "Vzz_axis": "along c", "isotope": "133Cs", "quadrupole_coupling_size_MHz": 0.661, "highest_NQR_line_MHz": 0.133}, "Pb": {"Vzz_1e21_V_per_m2": -4.0, "asymmetry": 0.43}, "Ce": {"Vzz_1e21_V_per_m2": null}, "Te1": {"Vzz_1e21_V_per_m2": 1.64, "asymmetry": 0.45}, "Te2": {"Vzz_1e21_V_per_m2": 10.2, "asymmetry": 0.03}}}, "ground_state": {"method": "r²SCAN+rVV10", "program": "dft", "energy_above_hull_meV_per_atom": 80, "magnetic_order": "ferromagnetic"}, "notes_on_the_results": {"notes": ["In 10²¹ V/m², Vzz comes out as +6.92 (asymmetry 0.20) at Ce. That isn't given as a value, since the f shell may be partly filled, and this calculation can't be relied on for which of its orbitals are filled.", "At Pb, Te1 and Te2, a coarser mesh of k-points may change the gradient by up to a quarter, or by 0.04 × 10²¹ V/m² where it is small.", "The gradients are those of the magnetic state, whose order, uneven filling of the orbitals or slight distortion can give a site a gradient or an asymmetry that the structure's symmetry forbids. Where it makes a site's atoms differ, the largest is given. Vzz runs from −7.96 to −7.49 at Cs, from +5.03 to +6.92 at Ce and from +9.9 to +10.2 at Te2. An NQR line leaves out the hyperfine field of that order, which would split it.", "The remaining notes are on the crystal's structure and ground state.", "In its magnetic order, a distortion shifts atoms by up to 0.03 Å, which is averaged out in the structure that is given.", "The ground state's Fermi level lies less than 0.1 eV below a gap of about 0.3 eV, with 1 hole between them for every 15 atoms."]}, "run_times": {"this_property": ["r²SCAN+rVV10 single point with electric field gradients (15 atoms, 294 k-points, spin-polarised): 13 min on 32 vCPUs (Intel Xeon).", "r²SCAN+rVV10 single point with electric field gradients (15 atoms, 144 k-points, spin-polarised): 6.7 min on 16 vCPUs (Intel Xeon).", "Together these used 8.5 vCPU-hours."]}}